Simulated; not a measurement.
{"property": "adsorption energy", "adsorbate": "HBr", "adsorbate_name": "hydrogen bromide", "adsorbate_formula": "HBr", "surface": "bare β-Mo₂N(001)", "series": ["Adsorption of the hydrogen halides on bare β-Mo₂N(001), changing the halogen", "Adsorption of HBr on the bare (100) faces of cubic nitrides and carbides, changing the compound"], "definition": "The energy of the slab with one adsorbate, less those of the relaxed clean slab and the free adsorbate, so that a negative one means binding. It has no zero-point, thermal or spin–orbit term.", "method": "Plane-wave PAW DFT, with a dipole correction and Gaussian smearing of 0.2 eV, extrapolated to none. r²SCAN+rVV10 relaxed the slabs at a cutoff of 570 eV with a shifted 2×2 mesh, and their energies are single points with a Γ-centred 3×3 mesh. rev-vdW-DF2, vdW-DF2 and RPBE each relaxed the lowest structure and its references again, with no search of its own (so a looser form may be lower in it) and with the slab scaled to its own lattice, at 510 eV (570 for vdW-DF2). The free adsorbate is in a box, at Γ with 0.01 eV of smearing. The DFT code's cutoffs are the middle of a smooth edge, and its single points have its search for lower electronic states. The slab's runs have no spin, though r²SCAN+rVV10 would lower the clean one's free energy at this smearing by 0.04 eV by making it magnetic, which is probably an artefact.", "slab": "The slab was cut from the bulk crystal, with 4 atomic layers. The lowest 2 are held at the bulk's places. The best arrangements from annealing with the learned potential PET-MAD-S were at most 0.01 eV lower in DFT. Its cell has 64 Mo and 32 N, and one adsorbate on one side, which is 0.69 per nm².", "search": "The learned potential PET-MAD with D3 and another learned potential proposed poses from 208 starts and 24 further moves. DFT took a few steps in 13 trials, and went on to relax 8. The search was for the whole molecule, and didn't look for its reactions, whose products may lie much lower. Starts were put in contact, so a barrier may lie between the gas and a structure here.", "known_errors": "Against 5 measured energies of small molecules on RuO₂, IrO₂ and TiN, r²SCAN+rVV10 failed our check. It missed them by 0.47 eV on average (41% of their mean), mostly binding too strongly. The other methods' errors in the energies were 31% in rev-vdW-DF2, 17% in vdW-DF2 and 36% in RPBE. None of those adsorbates had Br. Against the RPA on its own structures, on Cu, Ru, Mo and TiN, r²SCAN+rVV10 bound molecules more strongly by 0.42 eV on average (44%, in 38 cases), and atoms and radicals by 0.45 eV (12%, in 17). rev-vdW-DF2 did so by 21% and 13%. In 70 random cases, two searches that were at least as thorough as this one differed by over 0.05 eV in five (by up to 1.2 eV, or about 50%), and in a sixth only one of them found a minimum with the molecule whole. So a lower structure is missed in a few per cent or more. In 25 cases, 1.3 to 2 times the area moved the energy by 0.02 eV on average (1%), and 0.19 at most. On ten metallic faces two more held layers moved CO's and O's energies by 0.06 eV on average (2%), and by 0.13 at most.", "notes": ["The energies here count from a higher, metastable form."], "adsorption_energy_eV": {"r²SCAN+rVV10": -0.57, "rev-vdW-DF2": -0.5, "vdW-DF2": -0.36, "RPBE": -0.05}, "agreement": "The 4 functionals agree on the sign. They span 0.52 eV, or 91% of r²SCAN+rVV10's value.", "lower_product_from_another_start": {"about": "So in r²SCAN+rVV10 the whole adsorbate is at best metastable. The barrier to this wasn't calculated and may be high, and other products may lie lower.", "binding": "It is split into Br (bonded to the surface's Mo) and H (bonded to the surface's Mo). Within the adsorbate 1 Br–H bond opened. Within the slab 4 Mo–N bonds opened and 3 Mo–N bonds formed.", "energy_from_the_same_zero_eV": {"r²SCAN+rVV10": -3.0, "rev-vdW-DF2": -2.66, "vdW-DF2": -2.42, "RPBE": -2.12}}, "in_r²SCAN+rVV10": {"geometry": {"about": "A bond here is a distance within 0.4 Å of the sum of two covalent radii, or 0.3 Å with H.", "binding": "Its Br is bonded to 1 Mo of the surface.", "bonds_to_the_surface": {"adsorbate Br to surface Mo (which had 3 N among its neighbours)": {"ang": [2.75], "bond_index_ICOBI": [0.3]}}, "height_of_its_lowest_Br_over_the_outermost_Mo_and_N_ang": 2.62, "its_most_changed_bonds_free_and_adsorbed_ang": {"Br–H": [[1.418, 1.445]]}, "largest_move_in_the_slab_but_for_H_ang": {"N": 0.07}, "shortest_distance_to_its_periodic_images_ang": 11.16}, "parts_of_the_energy_eV": {"straining_the_slab": 0.07, "straining_the_adsorbate": 0.01, "joining_the_two_in_those_shapes": -0.65}, "rVV10's_term_within_the_whole_eV": -0.2, "bader_charges_e": {"net_on_the_adsorbate's_atoms": -0.04, "at_its_closest_bonds_before_and_after": {"adsorbate Br": [-0.13, -0.16], "surface Mo (which had 3 N among its neighbours)": [0.94, 0.95]}}, "dipole_of_the_free_adsorbate_debye": 0.83, "work_function_clean_and_covered_eV": [3.79, 3.52], "d_band_centre_of_the_clean_site_from_the_fermi_level_eV": {"Mo": -0.35}, "vibrations": {"about": "Harmonic and unscaled. The slab is fixed but for atoms bonded to the adsorbate (unless 6.5 or more times as heavy as their partner), so some modes are partly the slab's. The zero-point change is with all of it fixed. The adsorbed list has only modes with over 12% of their kinetic energy on the adsorbate. Modes against the surface are rough, and those under 100 cm⁻¹ aren't listed.", "free_per_cm": [2640], "adsorbed_per_cm": [2331, 435, 184, 101], "change_of_zero_point_energy_on_adsorption_eV": 0.03}, "other_relaxed_structures": [{"binding": "Its Br is bonded to 1 Mo of the surface.", "closest_bonds": ["adsorbate Br to surface Mo (which had 2 N among its neighbours), 2.78 Å"], "energy_from_the_same_zero_eV": -0.54}], "structure": {"about": "In Å, from the slab's nearest atom, with z along the outward normal.", "cell_ang": [[12.014, 0.0, 0.0], [0.0, 12.014, 0.0], [0.0, 0.0, 23.0]], "adsorbate": ["Br 0.25 -0.25 2.73", "H -0.66 0.65 3.39"], "nearest_atoms_of_the_slab": ["Mo 0.00 0.00 0.00", "N 1.50 1.54 0.20", "N -1.54 -1.50 0.20", "Mo -0.02 -3.00 -0.13", "Mo 3.00 0.02 -0.13", "Mo -3.02 0.01 -0.13", "Mo -0.01 3.02 -0.13", "Mo 2.98 -2.98 -0.03", "Mo -3.01 3.01 -0.03", "N -0.02 0.02 -2.06"]}}, "as_the_other_functionals_relaxed_it": {"rev-vdW-DF2": {"lattice_longer_by_percent": 0.3, "bond_from_its_Br_to_Mo_ang": 2.75}, "vdW-DF2": {"lattice_longer_by_percent": 2.9, "bond_from_its_Br_to_Mo_ang": 2.92}, "RPBE": {"lattice_longer_by_percent": 1.0, "bond_from_its_Br_to_Mo_ang": 2.93}}, "orbital_levels_from_the_vacuum_eV": {"about": "An empty level within 1.2 eV of the vacuum is left out.", "r²SCAN+rVV10": {"free_adsorbate": {"highest_filled": -7.74}}}, "runs_below": "They are those on the slab with its adsorbate, and any that ran out of memory. The references' had like inputs, and are left out with their warnings. The first steps were stopped after six on purpose, which the DFT code can call a failure.", "run_times": ["relaxations with a learned potential, and not DFT (98 atoms): 17 s on one shared H100.", "search for poses with the learned potential PET-MAD-S 1.6.0 and D3 (98 atoms): 764 s on 16 vCPUs (AMD EPYC).", "r²SCAN+rVV10 first steps from several poses in the DFT code, 4 runs (98 atoms): 855 to 1,858 s each on 8 vCPUs (AMD EPYC, Intel Xeon).", "r²SCAN+rVV10 relaxation, 6 runs (98 atoms): 212 to 752 s each on 8 vCPUs (AMD EPYC, Intel Xeon).", "r²SCAN+rVV10 forces at displaced structures, for vibrations, in the DFT code (98 atoms): 2,369 s on 8 vCPUs (Intel Xeon).", "r²SCAN+rVV10 single point, 3 runs (98 atoms): 197 to 1,188 s each on 16 vCPUs (AMD EPYC, Intel Xeon).", "rev-vdW-DF2 relaxation, 2 runs (98 atoms): 160 to 255 s each on 8 vCPUs (AMD EPYC).", "rev-vdW-DF2 single point, 2 runs (98 atoms): 74 to 100 s each on 16 vCPUs (Intel Xeon).", "vdW-DF2 relaxation, 2 runs (98 atoms): 184 to 221 s each on 8 vCPUs (AMD EPYC).", "vdW-DF2 single point, 2 runs (98 atoms): 79 to 87 s each on 16 vCPUs (AMD EPYC).", "RPBE relaxation, 2 runs (98 atoms): 102 to 507 s each on 8 vCPUs (AMD EPYC, Intel Xeon).", "RPBE single point, 2 runs (98 atoms): 85 to 105 s each on 16 vCPUs (Intel Xeon)."]}